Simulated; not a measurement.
{"formula": "BaZnAsF", "space_group": "P4/nmm", "property": "Seebeck coefficient against doping and temperature", "of": {"carriers": "holes"}, "method": {"name": "Boltzmann equation at a constant relaxation time, on r²SCAN's bands with spin–orbit coupling", "program": "The DFT code and BoltzTraP2 26.3.1", "known_error": "In our tests on 18 doped crystals with gaps under 1 eV in r²SCAN, it missed 76 measured coefficients by 24 μV/K in the median, and nine in ten by under 100. Our checks add no k-points between the lines that a note describes, so a value can occasionally be off by several times what they show, above all where many bands cross near an edge, as in a supercell."}, "notes": ["The undoped values hang on the gap, and the coefficient above all on the assumption that electrons and holes have the same relaxation time. At 300 K they hold only for a perfect crystal, since a real one's defects can outnumber so few carriers.", "Each mass is that of one parabolic band with as many holes and the same conductivity or Seebeck coefficient. Those are of the holes alone, and count the undoped crystal's own among them.", "While one sign of carrier conducts, the coefficient depends on how the relaxation time changes with energy, and not on its length. The second set of values has scattering in proportion to the density of states, which in doped crystals missed measurements by more, nearly always falling short, and sometimes had the wrong sign.", "Doping only moves the Fermi level in the static crystal's bands, which is crude at 10²¹ per cm³. Phonon drag and polarons are left out, and whether the crystal can be so doped or so heated isn't calculated."], "caution": "Some of these results are doubtful; see the notes after them.", "values": {"net_doping_per_cm3": [1e+18, 1e+19, 1e+20, 1e+21], "seebeck_coefficient_microvolt_per_K": {"300 K": [496, 300, 128, 45], "600 K": [324, 403, 222, 80], "900 K": [-98, 270, 273, 105]}, "seebeck_coefficient_with_scattering_by_density_of_states_microvolt_per_K": {"300 K": [458, 261, 82, 38], "600 K": [-128, 328, 162, 63], "900 K": [-314, -105, 206, 81]}, "seebeck_coefficient_by_axis_microvolt_per_K": {"a": {"300 K": [496, 300, 128, 45], "600 K": [328, 403, 222, 80], "900 K": [-96, 272, 273, 104]}, "c": {"300 K": [450, 267, 211, 45], "600 K": [-488, 321, 284, 104], "900 K": [-333, -291, 296, 179]}}, "conductivity_over_relaxation_time_1e18_per_ohm_m_s": {"300 K": [0.047, 0.47, 4.1, 38], "600 K": [0.058, 0.41, 3.9, 37], "900 K": [0.44, 0.53, 3.8, 36]}, "conductivity_over_relaxation_time_by_axis_1e18_per_ohm_m_s": {"a": {"300 K": [0.071, 0.7, 6.2, 57], "600 K": [0.087, 0.61, 5.9, 56], "900 K": [0.66, 0.79, 5.7, 54]}, "c": {"300 K": [5.7e-05, 0.00051, 0.0037, 0.083], "600 K": [0.00076, 0.00065, 0.0061, 0.09], "900 K": [0.012, 0.005, 0.0081, 0.1]}}, "undoped_seebeck_coefficient_microvolt_per_K": {"300 K": -384, "600 K": -220, "900 K": -147}, "undoped_seebeck_coefficient_with_scattering_by_density_of_states_microvolt_per_K": {"300 K": -770, "600 K": -432, "900 K": -319}, "undoped_seebeck_coefficient_by_axis_microvolt_per_K": {"a": {"300 K": -373, "600 K": -216, "900 K": -145}, "c": {"300 K": -923, "600 K": -482, "900 K": -326}}, "undoped_conductivity_over_relaxation_time_1e18_per_ohm_m_s": {"300 K": 0.00017, "600 K": 0.054, "900 K": 0.47}, "undoped_conductivity_over_relaxation_time_by_axis_1e18_per_ohm_m_s": {"a": {"300 K": 0.00025, "600 K": 0.08, "900 K": 0.7}, "c": {"300 K": 9.8e-06, "600 K": 0.0022, "900 K": 0.014}}, "undoped_carriers_of_each_sign_per_cm3": {"300 K": 1000000000000000.0, "600 K": 3.5e+17, "900 K": 3.2e+18}, "fermi_level_below_the_valence_band_top_eV": {"300 K": [-0.09, -0.03, 0.05, 0.26], "600 K": [-0.23, -0.12, 0.02, 0.26], "900 K": [-0.3, -0.22, -0.04, 0.25]}, "conductivity_mass_in_electron_masses": {"300 K": [0.59, 0.6, 0.68, 0.75], "600 K": [0.69, 0.69, 0.72, 0.76], "900 K": [0.73, 0.73, 0.74, 0.78]}, "seebeck_mass_in_electron_masses": {"300 K": [1.0, 1.0, 1.1, 1.5], "600 K": [1.2, 1.2, 1.2, 1.4], "900 K": [1.3, 1.3, 1.3, 1.3]}, "highest_power_factor_over_relaxation_time_1e10_W_per_m_K2_s": {"300 K": 9.3, "600 K": 27, "900 K": 44}, "doping_at_that_power_factor_per_cm3": {"300 K": 6e+20, "600 K": 5e+20, "900 K": 6e+20}, "seebeck_coefficient_at_that_power_factor_microvolt_per_K": {"300 K": 63, "600 K": 116, "900 K": 146}, "with_a_coefficient_of_at_least_100_microvolt_per_K": {"highest_power_factor_over_relaxation_time_1e10_W_per_m_K2_s": {"300 K": 7.3}, "doping_at_that_power_factor_per_cm3": {"300 K": 2e+20}, "seebeck_coefficient_at_that_power_factor_microvolt_per_K": {"300 K": 101}}, "gap_of_these_bands_eV": 0.5}, "structure": {"origin_choice": 2, "cell": {"a": 4.234, "c": 9.565}, "sites": [["Ba", "2c", 0.25, 0.25, 0.3366], ["Zn", "2a", 0.75, 0.25, 0], ["As", "2c", 0.25, 0.25, 0.8455], ["F", "2b", 0.75, 0.25, 0.5]], "relaxed_in": "r²SCAN", "starting_structure": "a calculated one from the Materials Project"}, "ground_state": {"method": "r²SCAN", "program": "dft", "energy_above_hull_meV_per_atom": 0, "magnetic_order": "none"}, "notes_on_the_results": {"notes": ["The undoped crystal's own electrons and holes change the coefficient by 10 μV/K or more up to 10¹⁸ per cm³ at 600 K and up to 10¹⁹ at 900 K, and the second set's often at heavier doping and lower temperature too. Those values, of which some even have their sign reversed, hang on the gap, and on giving electrons and holes the same relaxation time. r²SCAN usually makes a gap too narrow. HSE06 gives these bands a gap of 0.91 eV.", "The bands have a gap of 0.50 eV, against a gap of 0.59 eV without spin–orbit coupling.", "Within 0.3 eV of their top, the valence bands have maxima at Γ (one valley) and at Γ (one valley, 0.17 eV lower).", "The sums count the calculated bands' states within 1.2 eV of the band edges, with BoltzTraP2's limit on the Fermi function's argument (fd._FD_XMAX) set to 60. For the second set, our script finds the mean squared velocity at each energy in bins of 0.005 meV, on up to eight randomly shifted k-meshes.", "BoltzTraP2 interpolated the bands from 483 k-points that symmetry leaves distinct, and misses further points near the edges by about 1 meV. The crystal's lattice planes lie up to 9.6 Å apart, so each k-point near a band edge was put on a line of 16 across the zone, at right angles to those planes. As a check, the sums were repeated with lines of half as many, and with a Fourier series that is smoother from one line to the next, each time with other random shifts. That changes the given tables of Seebeck coefficients and conductivities by 3% or less, with a coefficient's size taken as at least 86 μV/K and at most 500.", "The values without an axis are for grains of all orientations side by side. It can conduct under 5% as well along c as it does at best, so the coefficient there is of little use, and a few carriers of the other sign can set it.", "The highest power factor is sought among the dopings of 10¹⁷ to 10²¹ per cm³ that give the coefficient the carriers' own sign, and leave the Fermi level within 0.5 eV of the gap. At 300 K its coefficient is under 100 μV/K in size, so the carriers' own conduction of heat would leave a poor thermoelectric.", "The remaining notes are on the crystal's structure and ground state.", "At its size, the gap in r²SCAN is typically 20 to 40% too narrow, by our tests, and can be under half the real one."]}, "run_times": {"this_property": ["r²SCAN+SOC single point with band energies, 3 runs (8 atoms, 100 k-points): from 27 s (bands at 40 k-points) to 46 s (bands at 111 k-points) on 16 vCPUs (Intel Xeon), summing to 1.8 min.", "r²SCAN+SOC single point with band energies, 3 runs (8 atoms, 100 k-points): from 40 s (bands at 7 k-points) to 9.3 min (bands at 142 k-points) on 4 vCPUs (Intel Xeon), summing to 19 min.", "BoltzTraP2, band interpolation and Boltzmann transport, 3 runs (8 atoms, 4 bands): from 21 s (276 irreducible k-points) to 25 s (483 irreducible k-points) on 4 vCPUs (AMD EPYC), summing to 68 s.", "BoltzTraP2, band interpolation and search for valleys (8 atoms, 4 bands, 205 irreducible k-points): 7 s on 4 vCPUs (AMD EPYC).", "Together these used 1.8 vCPU-hours."]}}